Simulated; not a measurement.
{"formula": "Te6O11Cl2", "space_group": "Cmcm", "property": "electric field gradients and quadrupole couplings", "method": {"name": "r²SCAN+rVV10", "program": "dft", "known_error": "In our tests on 74 crystals, 83 quadrupole couplings of various elements lay typically 10% from the measured ones, and within 25% four times in five, though small ones can be far off."}, "notes": ["The gradients are for atoms at rest. Vzz is the tensor's principal value of largest size. A coupling is the size of eQVzz/h, for the isotope's tabulated quadrupole moment Q (Stone, IAEA, INDC(NDS)-0833, 2021). A site's number counts its element's sites in the structure's order.", "Spin–orbit coupling is left out, which can move the gradients at and beside Te. In our tests it moved some heavy elements' by next to nothing, and Bi's in Bi₂Se₃ by over half.", "The remaining notes are on the crystal's structure and ground state.", "The gap in r²SCAN+rVV10 is typically 20 to 30% too narrow, by our tests.", "With spin–orbit coupling a gap in r²SCAN+rVV10 is usually too narrow, so it needn't be nearer the real one than the gap without."], "caution": "Some of these results are doubtful; see the notes after them.", "values": {"sites": {"Te1": {"Vzz_1e21_V_per_m2": -42.6, "asymmetry": 0.0}, "Te2": {"Vzz_1e21_V_per_m2": -49.2, "asymmetry": 0.22}, "Cl": {"Vzz_1e21_V_per_m2": -4.97, "asymmetry": 0.28, "Vzz_axis": "at 86° to its shortest bond (to Te)", "isotope": "35Cl", "quadrupole_coupling_size_MHz": 9.82, "highest_NQR_line_MHz": 4.97}, "O1": {"Vzz_1e21_V_per_m2": 11.5, "asymmetry": 1.0, "isotope": "17O", "quadrupole_coupling_size_MHz": 7.1, "highest_NQR_line_MHz": 1.88}, "O2": {"Vzz_1e21_V_per_m2": 15.2, "asymmetry": 0.36, "isotope": "17O", "quadrupole_coupling_size_MHz": 9.4, "highest_NQR_line_MHz": 2.75}, "O3": {"Vzz_1e21_V_per_m2": 12.7, "asymmetry": 0.32, "isotope": "17O", "quadrupole_coupling_size_MHz": 7.86, "highest_NQR_line_MHz": 2.31}, "O4": {"Vzz_1e21_V_per_m2": 10.3, "asymmetry": 0.46, "isotope": "17O", "quadrupole_coupling_size_MHz": 6.38, "highest_NQR_line_MHz": 1.84}}}, "structure": {"cell": {"a": 11.728, "b": 6.833, "c": 15.199}, "sites": [["Te", "8f", 0, 0.0804, 0.139], ["Te", "16h", 0.1573, 0.3679, 0.5882], ["Cl", "8g", 0.1649, 0.3038, 0.25], ["O", "4c", 0, 0.9371, 0.25], ["O", "8f", 0, 0.4214, 0.6152], ["O", "16h", 0.1203, 0.0765, 0.5936], ["O", "16h", 0.1517, 0.3351, 0.0366]], "relaxed_in": "r²SCAN+rVV10", "starting_structure": "a calculated one from the Materials Project"}, "ground_state": {"method": "r²SCAN+rVV10", "program": "dft", "energy_above_hull_meV_per_atom": 0, "magnetic_order": "none"}, "notes_on_the_results": {"notes": ["By Löwdin's projections, Cl's p orbital along the axis of Vzz holds 1.93 electrons, and the two across it 1.84 each on average. These counts move charge from anions to cations, so they compare only between sites with like neighbours, and to about 0.03 electron. In our tests an imbalance of under 0.2 electron followed the gradient poorly.", "Where the asymmetry is near 1, Vzz's sign and axis say little.", "The remaining notes are on the crystal's structure and ground state.", "The ground state's band edges weren't searched for again with spin–orbit coupling, so its gap with that may be too wide."]}, "run_times": {"this_property": ["r²SCAN+rVV10 single point with electric field gradients (38 atoms, 64 k-points): 28 s on 16 vCPUs (Intel Xeon).", "r²SCAN+rVV10 single point (38 atoms, 64 k-points): 36 s on 16 vCPUs (Intel Xeon).", "Together these used 17 vCPU-minutes."]}}